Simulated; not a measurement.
{"formula": "Pd8SiTe2", "space_group": "C2/m", "property": "plasma frequency and Fermi velocity", "method": {"name": "r²SCAN", "program": "The DFT code and BoltzTraP2 26.3.1", "known_error": "In our tests on 28 metals, its plasma frequencies missed the measured ones by 13% in the median and were mostly too high, most of all in the magnets Fe and FeSn, at 1.7 and 2.6 times the measured."}, "notes": ["BoltzTraP2 interpolated the bands from 2577 irreducible k-points. The sums over the Fermi surface are at 300 K, without spin–orbit coupling. The plasma frequency is Drude's, unscreened. All electrons are taken to have one mean free path λ, which isn't calculated. Correlations that make electrons heavier are left out."], "structure": {"cell": {"a": 14.302, "b": 4.23, "c": 6.536, "beta": 113.44}, "sites": [["Pd", "4i", 0.0818, 0, 0.4139], ["Pd", "4i", 0.1643, 0, 0.9475], ["Pd", "4i", 0.3122, 0, 0.7223], ["Pd", "4i", 0.4708, 0, 0.1713], ["Si", "2a", 0, 0, 0], ["Te", "4i", 0.3282, 0, 0.3314]], "relaxed_in": "r²SCAN", "starting_structure": "a calculated one from the Alexandria database"}, "values": {"plasma_frequency_eV": 3.53, "rms_fermi_velocity_1e5_m_per_s": 4.74, "resistivity_times_mean_free_path_1e-16_ohm_m2": 20.3, "lowest_plasma_frequency_eV": 2.82, "highest_plasma_frequency_eV": 3.91, "resistivity_times_mean_free_path_along_best_axis_1e-16_ohm_m2": 16.1, "resistivity_times_mean_free_path_along_worst_axis_1e-16_ohm_m2": 30.4}, "ground_state": {"method": "r²SCAN", "program": "dft", "energy_above_hull_meV_per_atom": 43, "magnetic_order": "none"}, "notes_on_the_results": {"notes": ["The plasma frequency is 3.91 eV at 5° from c, 3.76 along b and 2.82 at 5° from the normal to the bc plane, with a root mean square of 3.53. On their own k-mesh, these sums have 0.35 states per eV and atom at the Fermi level.", "The resistivity times λ is 16.1 × 10⁻¹⁶ Ω m² at 2° from c, 19.0 along b and 30.4 at 2° from the normal to the bc plane, with a harmonic mean of 20.3."]}, "run_times": {"this_property": ["r²SCAN single point with band energies, 9 runs (11 atoms, 243 k-points): from 9 s (bands at 121 k-points) to 75 s (bands at 859 k-points) on 16 vCPUs, summing to 4.9 min.", "BoltzTraP2, band interpolation and Boltzmann transport, 4 runs (11 atoms, 6 bands): from 5 s (121 irreducible k-points) to 42 s (2,577 irreducible k-points) on 4 vCPUs (AMD EPYC), summing to 61 s.", "Together these used 83 vCPU-minutes."]}}